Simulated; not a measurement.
{"material": "amorphous Ni₆₇W₁₇Zr₁₆", "nominal_atomic_percent": {"Ni": 67.0, "W": 17.0, "Zr": 16.0}, "how_its_cells_were_made": "The learned potential PET-MAD-S 1.6 cooled 6 melts of about 100 atoms (starting temperature 2000 to 2400 K) at 16 to 19 K/ps, with its pressure corrected to DFT's, to 45% of their starting temperature, and then to 300 K in a few ps. VASP, in r²SCAN at one k-point, without spin, then relaxed each glass's atoms and volume at 0 K. So fast a quench leaves more disorder than a real glass has, and the composition may really crystallise or unmix.", "cell": "Number 2 of 6. One cell's values scatter about the glass's.", "atoms_in_the_cell": {"Ni": 67, "W": 17, "Zr": 16}, "structure": {"method": "A learned potential's quench, relaxed in r²SCAN by VASP.", "cubic_cell_side_angstrom": 10.979, "positions_angstrom": {"Ni": [[3.91, 3.93, 0.87], [8.79, 6.82, 8.55], [5.86, 3.66, 7.36], [4.47, 7.58, 7.74], [6.61, 8.66, 8.61], [8.68, 2.41, 0.53], [7.2, 5.69, 6.04], [9.32, 9.11, 9.74], [6.15, 10.32, 3.59], [3.23, 5.52, 10.43], [4.1, 3.14, 5.64], [3.82, 2.39, 7.73], [6.73, 6.4, 1.9], [5.57, 7.84, 3.66], [1.47, 8.52, 4.4], [5.52, 9.24, 1.46], [0.01, 2.5, 10.55], [7.32, 3.54, 9.42], [10.1, 6.83, 10.5], [0.15, 7.18, 1.52], [6.98, 1.39, 2.45], [0.52, 9.4, 10.69], [3.74, 8.56, 5.54], [1.78, 9.14, 6.77], [8.85, 9.09, 7.47], [8.33, 9.4, 5.0], [7.47, 1.99, 7.21], [4.55, 7.88, 10.08], [0.35, 1.16, 3.98], [10.52, 1.57, 1.77], [2.02, 5.45, 2.0], [8.02, 5.42, 10.94], [9.85, 0.27, 10.89], [6.71, 1.55, 10.67], [7.83, 10.83, 9.25], [4.62, 9.93, 7.82], [0.12, 3.51, 3.81], [1.58, 0.7, 0.23], [2.14, 7.93, 2.19], [9.98, 8.4, 3.51], [9.56, 9.0, 1.12], [2.75, 0.47, 2.53], [7.76, 0.77, 5.0], [0.09, 3.09, 8.04], [6.92, 10.61, 6.94], [6.17, 5.43, 3.88], [5.53, 10.2, 10.23], [3.42, 0.45, 9.53], [4.11, 4.86, 8.45], [5.61, 5.42, 10.81], [5.01, 3.16, 9.89], [2.18, 4.38, 7.18], [4.92, 1.75, 3.47], [2.61, 0.31, 7.26], [0.9, 4.95, 10.75], [7.88, 7.08, 4.17], [9.19, 0.37, 7.16], [2.27, 10.76, 4.84], [3.2, 6.74, 3.92], [8.89, 2.53, 3.28], [9.64, 4.33, 9.74], [7.68, 8.73, 2.57], [0.01, 4.63, 6.0], [9.0, 6.63, 2.12], [2.64, 2.11, 4.1], [2.51, 6.66, 8.46], [2.57, 9.2, 9.02]], "W": [[9.1, 1.97, 9.04], [1.43, 2.17, 6.19], [1.68, 6.74, 6.13], [4.24, 4.11, 3.2], [1.82, 7.38, 10.72], [0.34, 6.24, 3.79], [3.76, 9.42, 3.25], [2.16, 4.51, 4.63], [9.72, 2.34, 5.74], [5.65, 1.11, 8.56], [8.75, 4.27, 7.23], [0.18, 5.63, 8.34], [0.23, 8.16, 8.42], [3.2, 9.62, 0.43], [8.99, 4.85, 4.33], [7.59, 10.64, 0.89], [8.99, 10.88, 3.08]], "Zr": [[7.36, 7.85, 10.9], [9.66, 7.13, 6.07], [6.63, 3.76, 1.55], [2.3, 3.0, 9.6], [4.53, 1.21, 0.89], [0.53, 0.19, 8.72], [1.77, 2.82, 1.8], [6.35, 8.29, 6.1], [4.74, 0.39, 5.62], [0.69, 10.09, 2.26], [4.3, 6.81, 1.52], [10.04, 4.46, 1.5], [6.41, 5.94, 8.55], [6.73, 3.13, 4.93], [10.76, 10.2, 5.56], [4.54, 5.7, 5.93]]}}, "density": {"method": "The volume that VASP's r²SCAN gave after the learned potential's quench.", "known_error": "Against 31 measured amorphous metals it was 3% high on average, and its root-mean-square error in a change was 9%.", "g_per_cm3": 10.7}, "resistivity": {"method": "Calculated by the Kubo–Greenwood formula, in r²SCAN without spin, by our plane-wave PAW DFT code, at 500 eV on a shifted 3×3×3 mesh. The formula's delta function is broadened to a half-width of 0.1 eV at 1/e of its height. The conductivity is averaged over the axes. The structure is VASP's relaxed one, with no thermal motion, so the temperature enters only by the Fermi function. Spin–orbit coupling, localisation beyond the cell, and a real sample's impurities, voids and surfaces are left out.", "known_error": "It narrowly missed our bar on 93 measured amorphous metals with under 40% of Mn, Fe and Co. It was about 10% low on average, and the root-mean-square error of the logarithm was 26% (32% among films), against 53% for one constant. By a split made afterwards, the 71 that are based on transition metals give 21% against 28%, with 83% of clearly different pairs in the right order, where our bar is 85%. All ten that measure over 300 µΩ cm came out at 0.4 to 0.7 of that. Only one of the 93 held nitrogen, and none was a boride or phosphide of an early transition metal.", "cautions": ["Some of these results are doubtful; see the notes after them."], "at_300_k_microohm_cm": 160.0, "at_other_broadenings_microohm_cm": {"0.05 eV": 171.0, "0.2 eV": 154.0, "0.4 eV": 150.0}, "notes_on_the_results": {"cautions": ["In this cell, Bragg reflections are stronger than in most of our glasses, and such partial order can lower the resistivity.", "In this cell, the program found no broadening at which the conductivity is level at 300 K.", "Among the checked alloys that were calculated at 100 to 200 µΩ cm, one constant did as well as this method (22%), so a small difference from another such alloy may not be real."]}}, "density_of_states": {"method": "Our sums over the same levels, in r²SCAN without spin, by our plane-wave PAW DFT code, each broadened by exp(−x²/s²) with s = 0.15 eV, and counting both spins.", "known_error": "It wasn't checked against measurements. A measured Sommerfeld coefficient is larger than the bare one, by the electrons' coupling to vibrations and spins.", "at_the_fermi_level_per_ev_and_atom": 0.82}, "run_times": ["r²SCAN ground state and Kubo–Greenwood sums in our DFT code (100 atoms): 255 s on 16 vCPUs (AMD EPYC)."]}